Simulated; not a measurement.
{"formula": "C12H9ClN2O4S", "space_group": "Cc", "property": "refractive index and optical absorption", "method": {"name": "r²SCAN+rVV10 by independent particles, moved to HSE06's gap, without excitons, local fields, phonons or spin–orbit coupling", "program": "dft", "known_error": "In our tests on three crystals of molecules or rare-gas atoms the refractive index was 6 to 9% too high, partly because their relaxed cells are denser than the measured ones."}, "notes": ["Local fields, which are strong in a molecule or a molecular ion, would lower the index most along its bonds, and can halve the birefringence, though they hardly changed a carbonate's.", "The onsets rest on HSE06's gap, which is too narrow in such crystals, and leave out excitons, which lower a real edge and so take back much of that error, or reverse it. In our two tests, that gap lay 0.3 and 0.4 eV above the measured edge of absorption.", "Coordinates of k are in the reciprocal axes of the conventional cell.", "The remaining notes are on the crystal's structure and ground state.", "In a crystal of molecules, the gap in r²SCAN+rVV10 was typically 35 to 45% narrower than by G₀W₀ in our tests."], "structure": {"cell": {"a": 4.984, "b": 12.88, "c": 19.222, "beta": 96.99}, "sites": [["C", "4a", 0, 0.0237, 0], ["C", "4a", 0.0129, 0.0391, 0.7583], ["C", "4a", 0.0449, 0.116, 0.966], ["C", "4a", 0.0923, 0.0437, 0.2198], ["C", "4a", 0.1324, 0.1359, 0.7515], ["C", "4a", 0.15, 0.0637, 0.4872], ["C", "4a", 0.2366, 0.1198, 0.9192], ["C", "4a", 0.2898, 0.0277, 0.176], ["C", "4a", 0.326, 0.1516, 0.7062], ["C", "4a", 0.3492, 0.0599, 0.4425], ["C", "4a", 0.3902, 0.0323, 0.908], ["C", "4a", 0.4071, 0.0685, 0.6679], ["H", "4a", 0.0409, 0.4639, 0.372], ["H", "4a", 0.0056, 0.1194, 0.2251], ["H", "4a", 0.0575, 0.4214, 0.1324], ["H", "4a", 0.3489, 0.4802, 0.5358], ["H", "4a", 0.3617, 0.4722, 0.2935], ["H", "4a", 0.414, 0.2272, 0.7004], ["H", "4a", 0.4646, 0.2282, 0.8724], ["H", "4a", 0.4693, 0.1279, 0.4344], ["H", "4a", 0.4307, 0.3152, 0.4759], ["O", "4a", 0.078, 0.3939, 0.6065], ["O", "4a", 0.1444, 0.334, 0.7833], ["O", "4a", 0.2582, 0.1992, 0.1411], ["O", "4a", 0.2927, 0.2788, 0.3266], ["N", "4a", 0.2705, 0.2141, 0.8819], ["N", "4a", 0.3811, 0.1173, 0.1384], ["S", "4a", 0.0639, 0.2359, 0.8096], ["Cl", "4a", 0.0848, 0.1793, 0.5282]], "relaxed_in": "r²SCAN+rVV10", "starting_structure": "a measured one from the Crystallography Open Database"}, "values": {"refractive_index_at_long_wavelengths": 1.82, "electronic_permittivity": 3.33, "refractive_index_at_589_nm": 1.89, "refractive_index_at_589_nm_by_polarisation": {"at 45° from a": 1.61, "along b": 2.01, "at 38° from c": 2.02}, "birefringence_at_long_wavelengths": 0.357, "birefringence_at_589_nm": 0.407, "abbe_number": 15, "onset_of_direct_absorption_at_1_per_μm_eV": 3.1, "onset_above_band_gap_eV": 0.04, "onset_of_direct_absorption_at_10_per_μm_eV": 4.05, "direct_absorption_at_589_nm_per_μm": 0, "efficiency_of_an_ideal_solar_cell_0.5_μm_thick_by_direct_absorption_percent": 3.0}, "ground_state": {"method": "r²SCAN+rVV10", "program": "dft", "energy_above_hull_meV_per_atom": 394, "magnetic_order": "none"}, "notes_on_the_results": {"notes": ["Every transition is moved up by 0.82 eV, which makes the least direct gap 3.10 eV, as in HSE06. The band gap in HSE06 is 3.06 eV, and without phonons nothing is absorbed between the two.", "The transition across r²SCAN+rVV10's least direct gap, at the zone-boundary point k = (0.5, 0.5, 0), is weak: its Kane energy 2|p|²/m is 0.04 eV, as a mean over polarisations. The first transition at that point whose mean Kane energy is 1 eV or more lies 1.01 eV higher.", "Some polarisation reaches 1 per μm at 3.10 eV, and at 3.95 eV all of them do, a spread of 0.86 eV. The first polarisation lies at 4° from c and the last at 29° from c, 34° apart. In between, the strongest absorption falls back to 1.3 per μm, at 3.87 eV.", "Up to 10 eV, the mean ε₂, smoothed by 0.1 eV, has 5 peaks, of which the lowest in energy and the most prominent are 0.60 at 3.3 eV, 2.5 at 4.2 eV, 3.9 at 5.3 eV and 4.0 at 6.2 eV.", "Sunlight (AM1.5G) offers 1.6 mA/cm² above the band gap of 3.06 eV, of which a film 500 nm thick on a mirror, with no reflection at its front, absorbs 1.2. With only the radiative loss of a perfect absorber with that gap, a film's efficiency would be 3.0%.", "The remaining notes are on the crystal's structure and ground state.", "Its volume ends 7% smaller than in the measured structure from which it began. The calculation leaves out thermal and zero-point expansion."]}, "run_times": {"this_property": ["HSE06 single point with band energies (58 atoms, 20 k-points, bands at 5 k-points): 70 s on 32 vCPUs (Intel Xeon).", "r²SCAN+rVV10 single point with independent-particle optics (58 atoms, 40 k-points, 20-point k-mesh for the optics, 249 bands, k·p interpolation between the k-points): 44 s on 16 vCPUs (AMD EPYC).", "r²SCAN+rVV10 single point with independent-particle optics (58 atoms, 40 k-points, 1 k-point for the optics, 76 empty bands): 2.2 min on 16 vCPUs (Intel Xeon).", "Together these used 85 vCPU-minutes."]}}